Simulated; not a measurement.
{"formula": "In2ZrBr2Cl4", "space_group": "C2/m", "property": "refractive index and optical absorption", "method": {"name": "r²SCAN+rVV10 by independent particles, moved to HSE06's gap, without excitons, local fields, phonons or spin–orbit coupling", "program": "dft", "known_error": "In our tests on 54 crystals with direct gaps over 1.2 eV, it missed the refractive index measured below the gap by 3% on average, while Abbe numbers were about a quarter too high, and absorption near the edge was often only half the measured."}, "notes": ["The onsets share the error of HSE06's gap. In our tests on 31 oxides and halides of Zn, Cd, Ga, In, Ge, Sn or Sb, HSE06's gap was nearly always narrower than the measured one, by 0.55 eV on average.", "Coordinates of k are in the reciprocal axes of the conventional cell.", "The remaining notes are on the crystal's structure and ground state.", "The gap of a halide in r²SCAN+rVV10 is typically 25 to 35% too narrow, by our tests."], "caution": "The crystal's structure or ground state is in some doubt; see the notes after the results.", "values": {"refractive_index_at_long_wavelengths": 2.14, "electronic_permittivity": 4.57, "refractive_index_at_589_nm": 2.25, "refractive_index_at_589_nm_by_polarisation": {"along b": 2.24, "at 49° from a": 2.24, "at 14° from c": 2.26}, "birefringence_at_long_wavelengths": 0.014, "birefringence_at_589_nm": 0.016, "abbe_number": 14, "onset_of_direct_absorption_at_1_per_μm_eV": 3.45, "onset_above_band_gap_eV": 0.37, "onset_of_direct_absorption_at_10_per_μm_eV": 3.63, "direct_absorption_at_589_nm_per_μm": 0, "efficiency_of_an_ideal_solar_cell_0.5_μm_thick_by_direct_absorption_percent": 1.5}, "structure": {"cell": {"a": 12.674, "b": 6.998, "c": 7.135, "beta": 124.99}, "sites": [["In", "4i", 0.2435, 0, 0.7719], ["Zr", "2a", 0, 0, 0], ["Br", "4i", 0.2508, 0, 0.3134], ["Cl", "8j", 0.0294, 0.2469, 0.7876]], "relaxed_in": "r²SCAN+rVV10", "starting_structure": "a calculated one from the Alexandria database"}, "ground_state": {"method": "r²SCAN+rVV10", "program": "dft", "energy_above_hull_meV_per_atom": 4, "magnetic_order": "none"}, "notes_on_the_results": {"notes": ["Every transition is moved up by 0.61 eV, which makes the least direct gap 3.28 eV, as in HSE06. The band gap in HSE06 is 3.08 eV, and without phonons nothing is absorbed between the two.", "The transition across r²SCAN+rVV10's least direct gap, at the zone-boundary point k = (0.5, 0.5, −0.5), is weak: its Kane energy 2|p|²/m is 0.08 eV, as a mean over polarisations. The first transition at that point whose mean Kane energy is 1 eV or more lies 0.92 eV higher.", "Some polarisation reaches 1 per μm at 3.34 eV, and at 3.58 eV all of them do, a spread of 0.24 eV. The first polarisation lies along b and the last at 26° from c, 90° apart.", "Up to 10 eV, the mean ε₂, smoothed by 0.1 eV, has peaks of 2.8 at 4.0 eV, 7.7 at 5.2 eV and 5.6 at 7.2 eV.", "Sunlight (AM1.5G) offers 1.5 mA/cm² above the band gap of 3.08 eV, of which a film 500 nm thick on a mirror, with no reflection at its front, absorbs 0.6 by direct transitions. With only the radiative loss of a perfect absorber with that gap, a film's efficiency would be 1.5%.", "The remaining notes are on the crystal's structure and ground state.", "The crystal's relaxation moved far from the starting structure."]}, "run_times": {"this_property": ["HSE06 single point with band energies (9 atoms, 48 k-points, bands at 3 k-points): 11 s on 16 vCPUs (AMD EPYC).", "r²SCAN+rVV10 single point with independent-particle optics (9 atoms, 72 k-points, 36-point k-mesh for the optics, 92 bands, k·p interpolation between the k-points): 46 s on 4 vCPUs (Intel Xeon).", "r²SCAN+rVV10 single point with independent-particle optics (9 atoms, 72 k-points, 1 k-point for the optics, 25 empty bands): 58 s on 4 vCPUs (Intel Xeon).", "Together these used 9.9 vCPU-minutes."]}}